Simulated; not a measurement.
{"material": "amorphous SiO₂/largely crystalline HfO₂ with an oxide layer of 50% Ba and 50% Yb", "family": "dipole layers between amorphous silica and largely crystalline hafnia", "design": {"dopant": "Ba", "codopant": "Yb", "share": 50}, "added_cations_1e14_per_cm2": {"Ba": 3.63, "Yb": 3.63}, "method": "Learned potentials made this structure. NEP89 quenched the two films, and PET-MAD relaxed them, and then, with every mass set to 25 u, melted the middle of the stack at 5000 K, held it at 3200 K for 4.5 ps, cooled it to 1400 K in 9 ps and then to 100 K, and relaxed it. r²SCAN in VASP at 420 eV (PAW, Γ point, dipole correction) then relaxed it for up to 12 steps, towards 0.12 eV/Å. Atoms tagged 0 stayed where the potentials put them, and those tagged 2 moved as one body. A threshold shift is the vacuum step of a blank, which is the same stack with a layer of HfO₂, less this stack's. The learned potential is poor for open 4f shells, so it melted Lu in place of Yb, and only the DFT relaxation tells the two apart. There Yb is trivalent, with its 4f electrons held in the core, so their levels are left out of the gap. Our DFT code has no PAW file of Eu, Gd or Yb with 4f in the core, so VASP calculated these cells. The undoped ones are our DFT code's.", "check_against_measurements": "This method missed its check: for six elements, differences between mean shifts were 0.32 V off, where 0.25 was allowed and predicting no change gives 0.44. That supports a large change's direction, and not its size. The other quantities are unchecked. No measured shift was compared for Ba. No measured shift was compared for Yb.", "limits": "There is no silicon channel, gate metal or fixed charge, and the layer was put at the interface by hand. The potentials have no explicit long-range electrostatics. PET-MAD's energies favour large dipoles more than r²SCAN's do, so it probably exaggerates differences between layers. The slab's free faces can set its gap. The melt's height is fixed by an assumed volume for each oxide, which the added thickness mostly repeats.", "note": "This is one small glass. Its step scatters from glass to glass by 0.6 to 1.2 V, depending on the layer, so only the mean of many is a prediction. A state's shares are of its weight inside VASP's PAW spheres, and another division would give other shares.", "zero_of_the_shifts": "The blank only adds HfO₂ to HfO₂, which should shift nothing, yet its vacuum step lies 0.26 ± 0.05 V from that of the stack with no layer, for an unknown cause. So the zero of these shifts is unsure by about that much, and those from the blank were mostly more negative than the measured ones.", "threshold_shift_of_all_cells_V": {"mean": -0.922, "standard_error": 0.08, "cells": 127, "mean_from_the_stack_with_no_layer": -0.654}, "r2SCAN": {"vacuum_step_hafnia_less_silica_eV": -2.108, "slab_gap_eV": 3.123, "highest_filled_state_shares": {"O": 0.98, "Si": 0.01, "Hf": 0.0, "Ba": 0.01, "Yb": 0.0}, "lowest_empty_state_shares": {"O": 0.14, "Si": 0.0, "Hf": 0.86, "Ba": 0.0, "Yb": 0.0}, "threshold_shift_V": 0.317, "largest_force_left_eV_per_angstrom": 0.278, "dopants": {"Ba": {"effective_coordination_number": 5.29, "oxygen_bond_angstrom": 2.745, "share_of_its_oxygens_on_Si": 0.64, "share_of_its_oxygens_on_Hf": 0.45}, "Yb": {"effective_coordination_number": 5.65, "oxygen_bond_angstrom": 2.222, "share_of_its_oxygens_on_Si": 0.65, "share_of_its_oxygens_on_Hf": 0.55}}, "Si_O_Si_bridges": 41, "oxygens_on_one_Si": 15, "O_O_bonds": 0}, "structure_from_the_learned_potentials": {"cell_angstrom": [10.5, 10.5, 29.0], "elements": "O O Si O Si O Si O O O O Si O Si O O Si O O O O O O Si O O O O Si O O O Si Si Si O O Si O O Si O Si O O Si Si O O Si O Si Si O Si Si O O O O O O O O O O O Si O O Si Si Hf O O Hf O Hf Hf O O O O O O Hf O Hf O O O O O Hf Hf O Hf Hf O O Hf Hf O O Hf Hf Hf O O Hf O Hf O O O O O O Hf Hf O O O Hf O Hf O O O O O O O O O O O O Hf O O O Hf Hf O Ba O O O O O O Yb Ba Yb O O O Ba Yb Ba Yb", "tags": "111000110001001010101111110011110111101001001100010100001011100110110101222222112212222211212222122111211211212111222212121211211121111121121121111111111111111111", "positions_angstrom": [[6.934, 2.643, 10.381], [2.937, 5.433, 9.928], [1.475, 5.962, 10.457], [10.055, 2.446, 8.824], [4.059, 4.326, 5.874], [10.076, 6.903, 7.666], [2.604, 0.994, 15.422], [7.061, 5.214, 10.325], [9.13, 8.247, 5.787], [6.52, 6.773, 7.629], [8.006, 0.011, 5.719], [5.018, 9.418, 10.578], [5.602, 4.932, 5.808], [1.937, 6.441, 5.566], [1.19, 7.318, 9.622], [5.473, 0.71, 6.456], [1.706, 6.254, 13.628], [7.048, 4.171, 7.861], [6.791, 10.041, 14.438], [9.766, 10.467, 7.572], [8.783, 9.032, 12.959], [5.632, 8.096, 9.821], [3.84, 9.793, 9.514], [3.032, 0.704, 9.32], [4.888, 3.901, 9.435], [0.679, 5.158, 14.43], [3.003, 5.303, 5.028], [2.064, 6.485, 7.191], [8.127, 10.398, 13.575], [9.215, 6.436, 11.668], [2.086, 3.247, 9.05], [4.16, 0.918, 15.899], [3.913, 1.186, 6.3], [7.794, 6.556, 10.864], [6.514, 3.946, 9.453], [6.181, 0.097, 10.586], [1.658, 6.269, 12.008], [9.46, 9.825, 6.082], [7.088, 7.184, 12.217], [7.665, 1.368, 7.914], [1.809, 9.397, 5.823], [8.064, 7.552, 9.597], [6.841, 5.403, 6.805], [6.835, 9.361, 7.832], [8.17, 6.84, 14.493], [0.625, 3.196, 9.754], [6.793, 7.977, 8.688], [0.389, 10.054, 5.298], [3.007, 0.001, 5.591], [6.555, 1.427, 11.442], [3.948, 2.685, 5.582], [3.384, 4.236, 8.917], [1.074, 7.456, 8.026], [0.328, 6.162, 5.261], [9.141, 1.09, 8.588], [9.542, 6.713, 6.139], [0.577, 10.27, 12.091], [3.537, 4.511, 7.355], [1.445, 0.36, 9.579], [3.606, 1.66, 10.444], [0.391, 4.75, 10.193], [3.166, 1.264, 7.746], [1.465, 8.93, 7.386], [0.607, 2.26, 11.115], [4.627, 9.166, 12.137], [2.218, 7.992, 5.061], [9.317, 0.396, 14.605], [8.732, 7.356, 13.01], [8.254, 5.712, 6.026], [9.363, 0.445, 10.079], [6.946, 0.243, 6.962], [0.363, 0.594, 10.773], [9.865, 8.859, 23.535], [2.861, 2.362, 21.966], [8.11, 4.766, 23.961], [8.114, 0.952, 22.446], [9.86, 2.364, 21.963], [4.612, 0.952, 22.449], [4.563, 5.203, 18.342], [4.722, 3.608, 19.618], [2.862, 7.61, 21.95], [1.113, 10.004, 23.967], [8.171, 1.486, 20.273], [8.116, 10.008, 23.967], [9.864, 5.082, 22.147], [6.364, 8.861, 23.539], [6.362, 10.336, 22.157], [1.115, 6.197, 22.429], [3.031, 6.64, 18.31], [9.759, 4.172, 18.85], [4.61, 10.007, 23.972], [1.141, 6.737, 20.219], [9.868, 7.61, 21.947], [2.864, 3.615, 23.548], [6.363, 3.618, 23.543], [8.111, 2.322, 23.918], [2.966, 2.602, 19.801], [9.862, 3.616, 23.545], [9.865, 10.336, 22.151], [8.715, 5.016, 16.369], [9.935, 6.494, 15.557], [8.108, 5.22, 18.237], [4.614, 2.32, 23.923], [2.5, 9.215, 18.513], [6.375, 7.628, 19.849], [1.113, 0.951, 22.445], [9.97, 2.445, 19.831], [10.099, 1.557, 17.954], [1.113, 7.561, 23.905], [9.62, 7.832, 19.832], [1.114, 4.76, 23.963], [1.03, 5.272, 18.765], [1.237, 3.703, 20.155], [7.845, 1.049, 12.437], [6.363, 5.083, 22.141], [8.116, 7.568, 23.9], [6.358, 2.363, 21.962], [2.865, 5.08, 22.149], [3.119, 7.852, 19.872], [8.114, 6.201, 22.427], [2.918, 1.287, 18.255], [4.615, 4.764, 23.963], [8.075, 6.326, 20.298], [2.863, 8.858, 23.537], [1.095, 1.142, 20.218], [4.359, 10.307, 17.772], [1.109, 2.317, 23.92], [4.596, 6.419, 20.309], [10.395, 9.363, 18.923], [4.581, 5.065, 16.405], [6.365, 7.613, 21.948], [1.961, 2.489, 15.41], [4.846, 8.898, 19.427], [9.758, 6.633, 18.271], [7.878, 8.794, 19.398], [7.076, 3.584, 18.579], [4.617, 7.567, 23.9], [4.263, 8.805, 16.462], [6.279, 2.09, 19.673], [2.863, 10.335, 22.154], [6.338, 6.377, 18.244], [4.528, 1.192, 20.373], [4.614, 6.199, 22.428], [1.11, 0.262, 18.301], [6.103, 0.731, 18.162], [3.007, 2.907, 12.33], [1.2, 5.845, 16.766], [1.608, 10.445, 16.238], [2.182, 7.66, 14.419], [10.391, 7.333, 13.624], [3.108, 5.35, 13.925], [2.68, 4.094, 18.158], [2.214, 8.007, 16.592], [9.835, 2.829, 15.374], [2.626, 4.473, 15.848], [10.483, 8.335, 16.078], [5.401, 1.73, 12.575], [2.63, 0.41, 13.908], [8.27, 9.999, 17.096], [4.817, 0.054, 13.723], [5.386, 6.914, 14.286], [0.539, 9.397, 13.976]]}, "structure_after_r2SCAN": {"cell_angstrom": [10.5, 10.5, 29.0], "elements": "O O Si O Si O Si O O O O Si O Si O O Si O O O O O O Si O O O O Si O O O Si Si Si O O Si O O Si O Si O O Si Si O O Si O Si Si O Si Si O O O O O O O O O O O Si O O Si Si Hf O O Hf O Hf Hf O O O O O O Hf O Hf O O O O O Hf Hf O Hf Hf O O Hf Hf O O Hf Hf Hf O O Hf O Hf O O O O O O Hf Hf O O O Hf O Hf O O O O O O O O O O O O Hf O O O Hf Hf O Ba O O O O O O Yb Ba Yb O O O Ba Yb Ba Yb", "tags": "111000110001001010101111110011110111101001001100010100001011100110110101222222112212222211212222122111211211212111222212121211211121111121121121111111111111111111", "positions_angstrom": [[6.921, 2.644, 10.318], [2.926, 5.471, 9.883], [1.48, 6.005, 10.41], [10.055, 2.446, 8.824], [4.059, 4.326, 5.874], [10.076, 6.903, 7.666], [2.601, 1.26, 15.122], [7.154, 5.177, 10.329], [9.13, 8.247, 5.787], [6.52, 6.773, 7.629], [8.006, 0.011, 5.719], [5.072, 9.419, 10.605], [5.602, 4.932, 5.808], [1.937, 6.441, 5.566], [1.164, 7.362, 9.614], [5.473, 0.71, 6.456], [2.035, 6.313, 13.473], [7.048, 4.171, 7.861], [6.957, 10.341, 14.422], [9.766, 10.467, 7.572], [8.511, 9.17, 12.629], [5.637, 8.091, 9.821], [3.861, 9.795, 9.571], [3.088, 0.707, 9.304], [4.903, 4.0, 9.466], [0.84, 5.41, 14.2], [3.003, 5.303, 5.028], [2.064, 6.485, 7.191], [8.223, 10.544, 13.412], [9.219, 6.457, 11.725], [2.092, 3.268, 9.071], [4.147, 1.33, 15.649], [3.913, 1.186, 6.3], [7.82, 6.553, 10.868], [6.528, 3.969, 9.436], [6.262, 0.08, 10.586], [1.722, 6.408, 11.918], [9.46, 9.825, 6.082], [7.058, 7.152, 12.187], [7.665, 1.368, 7.914], [1.809, 9.397, 5.823], [8.072, 7.547, 9.594], [6.841, 5.403, 6.805], [6.835, 9.361, 7.832], [8.213, 7.095, 14.498], [0.627, 3.215, 9.748], [6.793, 7.977, 8.688], [0.389, 10.054, 5.298], [3.007, 0.001, 5.591], [6.579, 1.449, 11.395], [3.948, 2.685, 5.582], [3.397, 4.256, 8.913], [1.074, 7.456, 8.026], [0.328, 6.162, 5.261], [9.141, 1.09, 8.588], [9.542, 6.713, 6.139], [0.569, 10.262, 12.013], [3.537, 4.511, 7.355], [1.488, 0.438, 9.567], [3.737, 1.713, 10.332], [0.397, 4.768, 10.22], [3.166, 1.264, 7.746], [1.465, 8.93, 7.386], [0.582, 2.294, 11.139], [4.734, 9.186, 12.176], [2.218, 7.992, 5.061], [9.517, 0.5, 14.326], [8.717, 7.554, 12.959], [8.254, 5.712, 6.026], [9.375, 0.442, 10.065], [6.946, 0.243, 6.962], [0.377, 0.61, 10.724], [9.994, 9.086, 23.15], [2.99, 2.588, 21.581], [8.239, 4.992, 23.577], [8.242, 1.178, 22.062], [9.988, 2.59, 21.578], [4.741, 1.178, 22.065], [4.843, 5.309, 18.048], [4.779, 3.822, 19.448], [2.99, 7.836, 21.565], [1.242, 10.23, 23.582], [8.244, 1.757, 19.897], [8.245, 10.234, 23.583], [9.992, 5.309, 21.762], [6.492, 9.087, 23.154], [6.49, 10.563, 21.773], [1.243, 6.424, 22.045], [3.43, 6.888, 17.874], [9.745, 4.363, 18.584], [4.738, 10.234, 23.588], [1.278, 6.878, 19.789], [9.997, 7.836, 21.562], [2.992, 3.842, 23.163], [6.491, 3.845, 23.158], [8.24, 2.548, 23.534], [3.039, 2.818, 19.481], [9.99, 3.842, 23.16], [9.993, 10.563, 21.766], [8.957, 5.021, 15.945], [10.105, 6.716, 15.364], [8.217, 5.351, 17.71], [4.743, 2.546, 23.538], [2.702, 9.425, 18.156], [6.554, 7.826, 19.448], [1.242, 1.177, 22.06], [10.076, 2.622, 19.485], [10.228, 1.686, 17.725], [1.242, 7.788, 23.521], [9.743, 7.969, 19.434], [1.242, 4.986, 23.578], [1.048, 5.386, 18.44], [1.288, 3.884, 19.818], [7.961, 1.286, 12.344], [6.492, 5.31, 21.757], [8.244, 7.794, 23.516], [6.487, 2.589, 21.578], [2.994, 5.306, 21.764], [3.337, 8.029, 19.46], [8.242, 6.427, 22.043], [3.008, 1.514, 17.952], [4.743, 4.991, 23.579], [8.19, 6.546, 19.953], [2.991, 9.085, 23.153], [1.251, 1.356, 19.912], [4.472, 10.606, 17.443], [1.237, 2.543, 23.535], [4.793, 6.629, 19.958], [10.642, 9.521, 18.783], [4.756, 5.036, 16.146], [6.494, 7.839, 21.564], [1.907, 2.715, 14.936], [5.031, 9.099, 19.014], [9.79, 6.789, 17.813], [8.054, 8.987, 19.003], [6.899, 3.942, 18.173], [4.745, 7.793, 23.516], [4.422, 9.233, 15.956], [6.343, 2.358, 19.339], [2.992, 10.561, 21.769], [6.511, 6.61, 17.823], [4.651, 1.379, 19.998], [4.742, 6.425, 22.043], [1.242, 0.434, 18.023], [6.187, 1.038, 17.803], [3.295, 3.012, 12.2], [1.4, 6.028, 16.527], [1.669, 10.708, 15.976], [2.384, 7.743, 14.196], [10.313, 7.714, 13.549], [3.345, 5.373, 13.743], [2.804, 4.318, 17.921], [2.443, 8.142, 16.32], [9.821, 3.186, 13.782], [2.751, 4.527, 15.685], [10.825, 8.497, 15.964], [5.466, 1.708, 12.562], [2.706, 0.518, 13.681], [8.412, 10.422, 16.803], [4.886, 0.028, 13.829], [5.532, 6.984, 14.233], [0.774, 9.6, 13.931]]}, "run_times": ["melt and quench of 2 cells with the learned potential PET-MAD, 64 runs (162 atoms): 2,030 to 5,521 s each on 4 vCPUs (AMD EPYC, Intel Xeon).", "r²SCAN relaxation in VASP, 128 runs (162 atoms): 865 to 6,816 s each on 16 vCPUs (AMD EPYC, Intel Xeon).", "HSE06 single point in VASP, 4 runs (162 atoms): 1,138 to 2,024 s each on 16 vCPUs (AMD EPYC, Intel Xeon)."]}